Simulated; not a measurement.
{"formula": "K2SmTbO4", "space_group": "P2/m", "property": "band gap", "method": {"name": "HSE06, without phonons or spin–orbit coupling", "program": "our DFT code", "known_error": "In our tests on crystals other than halides to which it gave 4 to 6 eV, HSE06 missed 14 measured band gaps by 0.4 eV on average, nearly always too narrow, and 28 edges of absorption by as much, either way."}, "notes": ["Real 4f levels can lie within the gap, and absorb light below it.", "Coordinates of k are in the reciprocal axes of the conventional cell.", "The remaining notes are on the crystal's structure and ground state.", "Sm and Tb are calculated as trivalent, with their 4f electrons held in the core, so those moments and levels are left out. Their PAW files are pslibrary's, regenerated with an added f projector that was set by agreement with VASP."], "values": {"band_gap_eV": 5.34, "gap_type": "indirect, but nearly direct", "valence_top_at": "Γ", "conduction_bottom_at": "zone-boundary point k = (0.5, 0.5, −0.5)", "least_direct_gap_eV": 5.35, "least_direct_gap_at": "Γ"}, "structure": {"cell": {"a": 6.094, "b": 3.518, "c": 6.536, "beta": 108.11}, "sites": [["K", "1a", 0, 0, 0], ["K", "1e", 0.5, 0.5, 0], ["Sm", "1f", 0, 0.5, 0.5], ["Tb", "1g", 0.5, 0, 0.5], ["O", "2m", 0.2347, 0, 0.6896], ["O", "2n", 0.2751, 0.5, 0.3118]], "relaxed_in": "r²SCAN", "starting_structure": "a calculated one from the Alexandria database"}, "ground_state": {"method": "r²SCAN", "program": "our DFT code", "energy_above_hull_meV_per_atom": 3, "band_gap_eV": 4.29, "magnetic_order_without_4f_moments": "none"}, "notes_on_the_results": {"notes": ["The remaining notes are on the crystal's structure and ground state.", "Sm's empty 4f level may really lie below the conduction band, and narrow the gap. Tb's filled 4f level can really lie above the anions' bands, and narrow the gap greatly. Tb₂O₃'s measured optical gap is 3.8 eV (quoted by Gillen et al., arXiv:1208.0503), while in our test HSE06 gave 5.1 with Tb's 4f shell frozen."]}, "run_times": {"this_property": ["Our DFT code, HSE06 single point with band energies (8 atoms, 48 k-points, bands at 5 k-points): 48 s on 16 vCPUs (Intel Xeon)."]}}